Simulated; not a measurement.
{"formula": "CaYCuTeSe2", "space_group": "Cmcm", "property": "point defect", "of": {"defect": "Y vacancy"}, "method": {"name": "HSE06 supercell at one k-point, with the atoms held where r²SCAN+rVV10 left them after a search in PBEsol, and corrected for its size", "program": "VASP 6.6.1, with our DFT code for the band gap and the permittivities, and pydefect 0.10.1 for the correction"}, "notes": ["Charges from +1 to −3 were calculated, in a supercell of 60 atoms whose images lie 11.1 Å apart. There, at one mean-value k-point, away from Γ, VASP relaxed 24 defect structures with PBEsol, and then, with r²SCAN+rVV10, the best at each charge that the defect held. A relaxation stops, often at its first step in the second functional, once it is predicted to gain under 4 meV more in the first or 8 meV in the second, and that gain is counted. One that runs out of steps may have up to 50 meV left. The size correction (after Kumagai and Oba) uses a static permittivity of 13.1 to 17.3 by axis.", "At a charge of −1 or above, the vacancy's holes can bond the anions around it in many ways. So further starting structures brought those anions together, or moved one towards the empty site. The most promising new structures, if any, were also relaxed in r²SCAN+rVV10, and count where it finds them clearly lower. A still lower one isn't ruled out.", "The remaining notes are on the crystal's structure and ground state.", "r²SCAN+rVV10 puts Cu's and Ag's filled d levels too high, so such a compound's gap is typically 0.6 to 1.1 eV too narrow, and can close."], "caution": "Some of these results are doubtful; see the notes after them.", "structure": {"cell": {"a": 4.034, "b": 13.549, "c": 11.07}, "sites": [["Ca", "4c", 0, 0.2187, 0.25], ["Y", "4a", 0, 0, 0], ["Cu", "4c", 0, 0.5242, 0.25], ["Te", "4c", 0, 0.9013, 0.25], ["Se", "8f", 0, 0.3648, 0.5766]], "relaxed_in": "r²SCAN+rVV10", "starting_structure": "a calculated one from the Open Quantum Materials Database"}, "values": {"host_band_gap_eV": 1.47, "stable_charges": [-2, -3], "further_charges_may_be_stable": true, "transition_levels": [{"charges": "-2/-3", "above_valence_band_eV": null, "below_conduction_band_eV": null}]}, "ground_state": {"method": "r²SCAN+rVV10", "program": "our DFT code", "energy_above_hull_meV_per_atom": 41, "magnetic_order": "none"}, "notes_on_the_results": {"notes": ["VASP then ran HSE06 on four of the defect's structures and on the perfect cell, with the atoms held. Those are the states that were stable in r²SCAN or might become so, and the hybrid hasn't tested any other charge. The valence-band top is the perfect cell's highest level, moved by r²SCAN's step from its k-point to the true top, and the gap of 1.5 eV is HSE06's by our DFT code. These values leave out spin–orbit coupling, which narrows the ground state's gap by 0.07 eV.", "A carrier that is widely spread in r²SCAN isn't shown to be localised in the hybrid. In so small a cell its exchange with itself and the size correction then make its level too deep, so that isn't settled. In our tests such acceptors came out 0.15 to 0.35 eV deeper than measured.", "A charge of +1 isn't counted, since its last carriers are probably the band's own, which only so small a cell holds near the defect.", "As the Fermi level rises through the gap, the defect's charge seems to go from +1 to −2, then −3. (+1/−2) isn't settled: at a charge of 0, its hole might trap itself in so polar a crystal, and no distortion that would trap it was calculated. The charge of +1 may not be stable at all, since the state at a charge of 0 may lie lower. (−2/−3) isn't settled, and came out 0.47 eV above the valence-band top and 1.00 eV below the conduction-band bottom.", "Counting from the valence-band top, the study from r²SCAN+rVV10's energies, in the same gap, has (+1/−2) not settled; (−2/−3) not settled. Not all of that study's levels are settled.", "At a charge of −3, its 4 nearest Se (at first 2.85 Å away) move about 0.15 Å outwards, its 2 nearest Te (at first 3.07 Å away) move about 0.15 Å inwards, and its 4 nearest Cu (at first 3.44 Å away) move about 0.05 Å outwards. At a charge of −2, with one unpaired electron and 33% of the atoms' spin on two Te, its 4 nearest Se (at first 2.85 Å away) move about 0.1 Å outwards, its 2 nearest Te (at first 3.07 Å away) move about 0.15 Å inwards, and its 4 nearest Cu (at first 3.44 Å away) move by under 0.05 Å on average. At a charge of +1, one Te atom nearby moves 2.4 Å, into the empty site, and then has 2 Cu at 2.77 to 2.80 Å, 4 Se at 2.84 to 3.02 Å and 1 Ca at 3.81 Å.", "At a charge of −2 the structure wasn't relaxed in the hybrid, and may spread the hole too far in so polar a crystal, so its level may be deeper.", "These further numbers aren't settled. By HSE06's own states, at +1, −1, −2 and −3, (+1/−2) lies 0.09 eV above the valence-band top.", "At a charge of +1 it has in effect become Te on Y's site beside a vacancy of Te. No barrier to that change was calculated, so a plain vacancy may persist, with other levels. Only the nearest neighbours are listed, so longer bonds may be left out."], "on_the_method": {"known_error": "This sort of defect wasn't checked systematically, but donors' levels deeper than 0.1 eV were 0.3 eV from measured ones on average, and anion vacancies' 0.5 eV."}}, "run_times": {"this_property": ["Our DFT code, r²SCAN single point, 2 runs (12 atoms): 12 s (40 k-points) and 36 s (144 k-points) on 4 vCPUs (AMD EPYC).", "Our DFT code, r²SCAN single point with band energies, 2 runs (12 atoms, 40 k-points): 16 s (bands at 4 k-points) and 27 s (bands at 52 k-points) on 4 vCPUs (AMD EPYC).", "Our DFT code, HSE06 single point with band energies (12 atoms, 81 k-points, bands at 1 k-point): 2.6 min on 16 vCPUs (AMD EPYC).", "Our DFT code, r²SCAN single point with band energies (12 atoms, 96 k-points, bands at 4 k-points): 21 s on 4 vCPUs (Intel Xeon).", "Our DFT code, r²SCAN DFPT Γ-point phonons, permittivity and Born charges with their ground state (12 atoms, 96 k-points, further k-points of its own for the field's response): 2.7 min on 16 vCPUs (Intel Xeon).", "pydefect, finite-size charge corrections, 38 runs: 2 to 5 s each on 4 vCPUs, summing to 92 s.", "Its runs, timed or not, include those on the perfect crystal, and the semilocal search for the defect's structures."]}}